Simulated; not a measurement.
{"formula": "PdSeO3", "space_group": "C2/m", "property": "Bader charges", "method": {"name": "r²SCAN+rVV10, with Bader's analysis of the density", "program": "our DFT code", "known_error": "In our tests on over 100 crystals, our DFT code's and VASP's mean charges of an element differed by 0.01 e in the median, and by about 0.3 e at most, in perchlorates, where our DFT code's match a calculation with all the electrons."}, "notes": ["A Bader charge is not an oxidation state: in a salt it's usually smaller, and in an alloy it also counts how the atoms share the space.", "Our own script averages the atoms' charges, and gives any maximum of the density on a bond between two like atoms of a non-metal or metalloid to those atoms."], "caution": "The crystal's structure or ground state is in some doubt; see the notes after the results.", "structure": {"cell": {"a": 6.582, "b": 7.082, "c": 7.017, "beta": 117.35}, "sites": [["Pd", "4e", 0.25, 0.25, 0], ["Se", "4i", 0.1691, 0, 0.3556], ["O", "4i", 0.1136, 0, 0.8655], ["O", "8j", 0.2244, 0.3083, 0.7096]], "relaxed_in": "r²SCAN+rVV10", "starting_structure": "a calculated one from the Materials Project"}, "values": {"mean_charges_e": {"Pd": 0.98, "Se": 2.08, "O": -1.02}, "mean_basin_volumes_Å3": {"Pd": 17.6, "Se": 15.4, "O": 13.2}}, "ground_state": {"method": "r²SCAN+rVV10", "program": "our DFT code", "energy_above_hull_meV_per_atom": 7, "magnetic_order": "none"}, "notes_on_the_results": {"notes": ["The remaining notes are on the crystal's structure and ground state.", "In our tests on compounds of Rh, Ir, Pd, Pt or Au with oxygen or a halogen, so narrow a gap in r²SCAN+rVV10 was typically 45 to 65% narrower than HSE06's, which may itself be too wide."]}, "run_times": {"this_property": ["Our DFT code, r²SCAN+rVV10 single point with Bader charges (10 atoms, 288 k-points): 10 s on 16 vCPUs (AMD EPYC)."]}}